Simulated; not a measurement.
{"formula": "Ca2MnS3", "space_group": "Pnma", "property": "band gap and magnetic moments under pressure", "method": {"name": "r²SCAN, from cells of slightly less and more volume with the shape and atoms relaxed, at 0 K", "program": "dft", "known_error": "In our tests of r²SCAN on nine mostly stiff crystals without moments, the gap's dE/d ln V was on average 1.0 eV from the measured one and its dE/dP 7 meV per GPa, though a soft crystal's error per GPa can be many times that, and those tests say nothing of a magnet's slopes."}, "notes": ["The remaining notes are on the crystal's structure and ground state.", "r²SCAN can choose the wrong magnetic order, or give one to a crystal that really has none."], "caution": "The crystal's structure or ground state is in some doubt; see the notes after the results.", "structure": {"cell": {"a": 8.354, "b": 3.895, "c": 15.954}, "sites": [["Ca", "4c", 0.1035, 0.25, 0.2201], ["Ca", "4c", 0.2041, 0.25, 0.9493], ["Mn", "4c", 0.0978, 0.25, 0.6215], ["S", "4c", 0.0579, 0.25, 0.4018], ["S", "4c", 0.1545, 0.25, 0.7693], ["S", "4c", 0.3652, 0.25, 0.5716]], "relaxed_in": "r²SCAN", "starting_structure": "a calculated one from the Alexandria database"}, "values": {"gap_slope_with_pressure_meV_per_GPa": -53.2, "gap_slope_with_log_volume_eV": 2.93, "least_direct_gap_slope_with_log_volume_eV": 2.85, "log_moment_slope_with_log_volume": 0.14, "hydrostatic_bulk_modulus_GPa": 55.1}, "ground_state": {"method": "r²SCAN", "program": "dft", "energy_above_hull_meV_per_atom": 90, "band_gap_eV": 2.11, "magnetic_order": "antiferromagnetic"}, "notes_on_the_results": {"notes": ["With 2% less and more volume (steps of 0.02 in ln V), and the shape and atoms relaxed, in the same magnetic order, the pressure changes by +1.15 and −1.06 GPa, which is a bulk modulus of 55.1 GPa. Each 1% of volume changes a by 0.29%, b by 0.28% and c by 0.42%.", "The r²SCAN gap changes by −60 meV when squeezed and by +58 meV when stretched, so dE/d ln V is 2.93 eV and dE/dP is −53.2 meV per GPa.", "The least direct gap changes by −59 meV when squeezed and by +55 meV when stretched, so its dE/d ln V is 2.85 eV and its dE/dP is −51.7 meV per GPa.", "The integral of the spin density's size, which is 0.80 μB per atom, changes by −0.30% when squeezed and by +0.28% when stretched, so d ln m/d ln V is 0.14.", "The remaining notes are on the crystal's structure and ground state.", "Without a U, the gap in r²SCAN of a compound with moments on an open d shell can be several times too narrow."]}, "run_times": {"this_property": ["r²SCAN relaxation in a fixed cell, 9 runs (48 atoms, 48 k-points, spin-polarised): from 2.3 min (3 steps) to 5.2 min (4 steps) on 16 vCPUs (Intel Xeon), summing to 35 min.", "r²SCAN single point with band energies, 3 runs (48 atoms, 48 k-points, spin-polarised): from 83 s (bands at 21 k-points) to 3.0 min (bands at 41 k-points) on 16 vCPUs (Intel Xeon), summing to 6.0 min.", "Together these used 11 vCPU-hours."]}}